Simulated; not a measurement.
{"formula": "SmTe2", "space_group": "P4/nmm", "property": "relaxed structure and formation energy", "method": {"name": "r²SCAN+rVV10", "program": "our DFT code", "known_error": "On compounds with a large volume per atom in our tests, it missed measured formation enthalpies by 0.06 eV per atom and volumes by 1.7% on average. Its competing phases and elements may have used any of our builds. Put on one zero, their energies agreed within 0.13 meV per atom in nine of ten, but about one magnetic run in fifty ended in another state."}, "notes": ["A learned potential took the relaxation's first steps, and DFT finished it. No distortion of lower symmetry was looked for, except any that an order of spins or orbitals brings, so the crystal may be unstable against one.", "The values with spin–orbit coupling rest on a further run, with no atom moved. All the others leave it out. In our tests on six compounds, our DFT code and VASP differed by 0.01 eV per atom on average in the coupling's effect on the formation energy. The coupling's change in the states at the Fermi level is from a coarse mesh of k-points, which in our tests left it up to 0.06 per eV per atom off.", "The hull is built from a list of measured and predicted phases of these elements, in the same method. Most of those were relaxed by a learned potential and then loosely by DFT, which in a few left the potential's cell as it was.", "The states at the Fermi level are averaged over about 0.1 eV.", "A label such as Te1 counts that element's sites, in the structure's order.", "The formation energy is relative to rhombohedral Sm and trigonal Te.", "Sm is calculated as trivalent, with its 4f electrons held in the core, so their moment and levels are left out. Its PAW file is pslibrary's, regenerated with an added f projector that was set by agreement with VASP.", "Holding 4f in the core leaves false steps in formation energy from one lanthanide to the next. The energy above the hull mostly cancels these steps. A frozen 4f shell overstates the lanthanides' contraction.", "Its values with spin–orbit coupling are our DFT code's without it, plus the changes that VASP finds in r²SCAN, since our DFT code can't add it with our PAW files that hold 4f electrons in the core."], "values": {"formation_energy_eV_per_atom": -1.46, "energy_above_hull_meV_per_atom": 16, "band_gap_eV": 0.0, "states_at_fermi_level_per_eV_per_atom": 0.18, "unenhanced_sommerfeld_coefficient_mJ_per_K2_per_mol_of_atoms": 0.42, "density_g_per_cm3": 7.53, "volume_Å3_per_atom": 29.83, "magnetic_order_without_4f_moments": "none", "formation_energy_with_spin_orbit_eV_per_atom": -1.445, "band_gap_with_spin_orbit_eV": 0.0, "states_at_fermi_level_with_spin_orbit_per_eV_per_atom": 0.19, "dimensions_of_bonding": 3, "is_polar": false, "nearest_neighbours_Å": {"Te–Te": 3.16, "Sm–Te": 3.22}, "neighbours": {"Sm": "9 Te (1 at 3.22, 4 at 3.28 and 4 at 3.30 Å)", "Te1": "4 Te at 3.16 Å and 4 Sm at 3.30 Å", "Te2": "5 Sm (1 at 3.22 and 4 at 3.28 Å)"}, "lowest_mixture_of_other_formulas": [{"formula": "Sm10Te19", "space_group": "P4_2/n", "share_of_atoms": 0.879, "formation_energy_eV_per_atom": -1.522, "structure_is_by_analogy": true}, {"formula": "SmTe3", "space_group": "Cmcm", "share_of_atoms": 0.121, "formation_energy_eV_per_atom": -1.144, "structure_is_from": "the Materials Project"}], "energy_above_that_mixture_meV_per_atom": 16}, "structure": {"origin_choice": 2, "cell": {"a": 4.466, "c": 8.971}, "sites": [["Sm", "2c", 0.25, 0.25, 0.2708], ["Te", "2a", 0.75, 0.25, 0], ["Te", "2c", 0.25, 0.25, 0.6299]], "relaxed_in": "r²SCAN+rVV10", "before_relaxation": {"source": "a calculated one from the Materials Project", "space_group": "P4/nmm", "origin_choice": 2, "cell": {"a": 4.478, "c": 9.068}, "sites": [["Sm", "2c", 0.25, 0.25, 0.2715], ["Te", "2a", 0.75, 0.25, 0], ["Te", "2c", 0.25, 0.25, 0.6291]]}}, "notes_on_the_results": {"notes": ["Through its 9 Te, Sm shares faces with 4 Sm, edges with 8 Sm, and corners with 4 Sm.", "Another structure of this formula, one built by analogy in space group P4bm, lies 1 meV per atom below the crystal, which counts as a tie, and has nearly the same volume.", "The relaxed crystal is itself among the listed phases, one from the Materials Project, and the Materials Project or the COD lists a sample in its space group.", "No lower state came from starting with parallel spins."]}, "run_times": {"relaxation_and_ground_state": ["Our DFT code, r²SCAN+rVV10 single point, 5 runs (6 atoms): from 6 s (192 k-points, light settings) to 11 s (486 k-points) on 4 vCPUs (AMD EPYC), summing to 43 s.", "Our DFT code, r²SCAN+rVV10 relaxation (6 atoms, 216 k-points, 5 steps): 13 s on 4 vCPUs (AMD EPYC).", "Our DFT code, r²SCAN+rVV10 single point with band energies (6 atoms, 294 k-points, bands at 126 k-points): 9 s on 16 vCPUs (AMD EPYC)."]}}